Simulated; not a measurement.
{"formula": "MgNiO2", "space_group": "I4_1/amd", "property": "Bader charges", "method": {"name": "r²SCAN+U (U = 2.4 eV on Ni), with Bader's analysis of the density", "program": "our DFT code", "known_error": "In our tests on over 100 crystals, our DFT code's and VASP's mean charges of an element differed by 0.01 e in the median, and by about 0.3 e at most, in perchlorates, where our DFT code's match a calculation with all the electrons."}, "notes": ["A Bader charge is not an oxidation state: in a salt it's usually smaller, and in an alloy it also counts how the atoms share the space.", "Our own script averages the atoms' charges, and gives any maximum of the density on a bond between two like atoms of a non-metal or metalloid to those atoms.", "The remaining notes are on the crystal's structure and ground state.", "In our tests on oxides of divalent Mn or Ni, the gap in r²SCAN with a U was mostly too narrow, by up to 1.8 eV.", "r²SCAN+U can choose the wrong magnetic order, or give one to a crystal that really has none."], "values": {"mean_charges_e": {"Mg": 1.75, "Ni": 1.26, "O": -1.51}, "mean_basin_volumes_Å3": {"Mg": 4.4, "Ni": 8.5, "O": 11.9}}, "structure": {"origin_choice": 2, "cell": {"a": 4.191, "c": 8.371}, "sites": [["Mg", "4a", 0, 0.75, 0.125], ["Ni", "4b", 0, 0.25, 0.375], ["O", "8e", 0, 0.25, 0.1244]], "relaxed_in": "r²SCAN+U (U = 2.4 eV on Ni)", "starting_structure": "a calculated one from the Alexandria database"}, "ground_state": {"method": "r²SCAN+U", "program": "our DFT code", "energy_above_hull_meV_per_atom": 0, "magnetic_order": "antiferromagnetic"}, "run_times": {"this_property": ["Our DFT code, r²SCAN+U single point with Bader charges (16 atoms, 300 k-points, spin-polarised): 33 s on 16 vCPUs (AMD EPYC)."]}}